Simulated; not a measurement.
{"formula": "SnTe2Se", "space_group": "Cmcm", "property": "plasma frequency and Fermi velocity", "method": {"name": "r²SCAN+rVV10", "program": "The DFT code and BoltzTraP2 26.3.1", "known_error": "In our tests on 28 metals, its plasma frequencies missed the measured ones by 13% in the median and were mostly too high, most of all in the magnets Fe and FeSn, at 1.7 and 2.6 times the measured."}, "notes": ["BoltzTraP2 interpolated the bands from 15867 irreducible k-points. The sums over the Fermi surface are at 300 K, without spin–orbit coupling. The plasma frequency is Drude's, unscreened. All electrons are taken to have one mean free path λ, which isn't calculated. Correlations that make electrons heavier are left out."], "values": {"plasma_frequency_eV": 3.66, "rms_fermi_velocity_1e5_m_per_s": 6.25, "resistivity_times_mean_free_path_1e-16_ohm_m2": 25.7, "lowest_plasma_frequency_eV": 1.28, "highest_plasma_frequency_eV": 4.63, "resistivity_times_mean_free_path_along_best_axis_1e-16_ohm_m2": 16.7, "resistivity_times_mean_free_path_along_worst_axis_1e-16_ohm_m2": 124}, "structure": {"cell": {"a": 4.122, "b": 28.124, "c": 4.214}, "sites": [["Sn", "4c", 0, 0.1989, 0.25], ["Te", "4c", 0, 0.0813, 0.25], ["Te", "4c", 0, 0.4441, 0.25], ["Se", "4c", 0, 0.3001, 0.25]], "relaxed_in": "r²SCAN+rVV10", "starting_structure": "a calculated one from the Alexandria database"}, "ground_state": {"method": "r²SCAN+rVV10", "program": "dft", "energy_above_hull_meV_per_atom": 69, "magnetic_order": "none"}, "notes_on_the_results": {"notes": ["The plasma frequency is 4.63 eV along c, 4.13 along a and 1.28 along b, with a root mean square of 3.66. On their own k-mesh, these sums have 0.40 states per eV and atom at the Fermi level.", "The resistivity times λ is 16.7 × 10⁻¹⁶ Ω m² along c, 20.6 along a and 124 along b, with a harmonic mean of 25.7."]}, "run_times": {"this_property": ["r²SCAN+rVV10 single point with band energies, 24 runs (8 atoms, 200 k-points): from 10 s (bands at 85 k-points) to 54 s (bands at 1,983 k-points) on 16 vCPUs (AMD EPYC), summing to 14 min.", "BoltzTraP2, band interpolation and Boltzmann transport, 5 runs (8 atoms, 5 bands): from 4 s (85 irreducible k-points) to 46 s (2,645 irreducible k-points) on 4 vCPUs (AMD EPYC), summing to 69 s.", "BoltzTraP2, band interpolation and Boltzmann transport, 2 runs (8 atoms, 5 bands): 3.1 min (7,392 irreducible k-points) and 15 min (15,867 irreducible k-points) on 32 vCPUs (AMD EPYC).", "Together these used 14 vCPU-hours."]}}